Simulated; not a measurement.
{"material": "amorphous Si₆₆Na₃₄ oxide", "nominal_atomic_percent": {"Na": 13.65, "O": 59.84, "Si": 26.51}, "how_its_cells_were_made": "The learned potential PET-MAD-S 1.6 cooled 6 melts of about 102 atoms (starting temperature 3700 to 4400 K) at 80 to 96 K/ps, with its pressure corrected to DFT's, to 45% of their starting temperature, and then to 300 K in a few ps. VASP, in r²SCAN+rVV10 without spin, then relaxed each glass's atoms and volume at 0 K. Springs kept the hot anions from pairing. So fast a quench leaves more disorder than a real glass has, and the composition may really crystallise or unmix.", "cell": "Number 1 of 6. One cell's values scatter about the glass's.", "atoms_in_the_cell": {"Na": 14, "O": 61, "Si": 27}, "structure": {"method": "A learned potential's quench, last relaxed in r²SCAN+rVV10 by our DFT code.", "cubic_cell_side_angstrom": 11.134, "positions_angstrom": {"Na": [[6.27, 9.07, 3.52], [6.73, 4.35, 4.33], [6.77, 3.32, 1.49], [8.23, 7.7, 10.32], [9.31, 0.41, 4.43], [4.93, 3.88, 6.7], [9.07, 2.86, 7.76], [8.72, 10.63, 9.95], [0.58, 9.94, 1.18], [6.15, 0.9, 5.07], [5.51, 1.07, 9.04], [0.67, 2.8, 9.92], [0.17, 2.24, 5.38], [8.68, 5.89, 6.93]], "O": [[7.84, 7.94, 2.18], [0.07, 7.15, 5.17], [7.26, 4.25, 7.82], [10.49, 4.19, 6.56], [2.01, 9.73, 7.64], [10.15, 8.63, 3.19], [1.7, 9.59, 10.2], [0.72, 3.28, 1.72], [1.78, 5.2, 5.96], [8.49, 10.47, 2.63], [4.85, 4.69, 0.54], [10.59, 4.84, 10.34], [4.82, 9.03, 0.59], [4.26, 2.11, 2.16], [3.26, 2.74, 10.89], [10.85, 10.59, 8.65], [4.29, 6.86, 7.46], [9.14, 6.27, 3.73], [9.27, 6.08, 1.08], [2.39, 9.62, 5.05], [3.57, 4.9, 9.31], [5.71, 3.39, 9.76], [0.91, 5.51, 8.34], [7.07, 5.3, 2.35], [4.27, 0.42, 0.11], [6.12, 10.85, 1.8], [0.79, 7.13, 10.31], [6.03, 5.88, 5.7], [2.54, 7.08, 4.28], [9.59, 9.22, 0.55], [1.53, 3.08, 7.57], [10.66, 1.19, 0.8], [8.73, 9.79, 7.47], [3.43, 7.46, 9.83], [4.0, 1.98, 7.72], [11.1, 10.11, 6.06], [6.66, 8.14, 7.02], [7.99, 1.13, 0.71], [2.61, 5.11, 1.71], [1.88, 0.88, 8.96], [2.43, 3.26, 3.66], [1.98, 1.0, 1.37], [1.91, 0.81, 6.32], [7.22, 10.15, 5.28], [3.8, 9.07, 3.03], [7.37, 1.66, 3.26], [6.47, 10.47, 10.21], [4.67, 4.47, 3.16], [0.75, 5.28, 3.52], [7.86, 4.87, 10.39], [2.37, 8.14, 1.0], [4.71, 8.24, 5.3], [9.18, 3.4, 0.91], [9.42, 1.96, 9.76], [4.56, 6.87, 1.98], [9.67, 1.04, 6.65], [8.81, 8.05, 5.54], [5.84, 6.05, 9.38], [0.13, 1.17, 3.4], [4.79, 2.54, 4.85], [9.66, 6.82, 8.83]], "Si": [[1.56, 10.35, 6.2], [7.49, 0.54, 2.16], [2.46, 1.72, 7.61], [9.32, 1.93, 0.19], [1.32, 10.49, 8.9], [0.56, 1.66, 1.98], [1.61, 4.25, 2.65], [4.22, 5.32, 1.88], [9.84, 7.57, 4.41], [0.81, 4.5, 7.09], [4.28, 6.36, 8.98], [3.34, 8.46, 4.48], [10.97, 6.16, 9.38], [1.28, 6.17, 4.77], [2.08, 8.02, 10.53], [6.74, 4.64, 9.24], [8.24, 6.32, 2.35], [5.48, 7.19, 6.35], [10.04, 10.75, 7.19], [5.51, 10.47, 0.31], [3.87, 8.28, 1.62], [4.28, 3.9, 10.38], [7.79, 9.1, 6.3], [4.05, 2.99, 3.57], [9.05, 9.07, 2.02], [9.24, 4.8, 0.1], [3.43, 1.54, 0.89]]}}, "density": {"method": "The volume that VASP's r²SCAN+rVV10 gave after the learned potential's quench.", "known_error": "It was 4% from the measured density (root mean square) in 45 oxide glasses and dense films.", "g_per_cm3": 2.47}, "thermal_conductivity": {"method": "Calculated by the harmonic theory of Allen and Feldman, in r²SCAN+rVV10 without spin, by our plane-wave PAW DFT code. That relaxed the cell's atoms again at its volume, to 0.003 eV/Å, and found its force constants by perturbation theory, at 500 eV and Γ. They were interpolated to 4×4×4 wavevectors, with the long-ranged forces of the Born charges. A mode's diffusivity sums its couplings to the others by the heat flux, and we gave that sum's delta function a Gaussian's standard deviation of 1.3 meV, which is four spacings of the lower half of the modes. The modes have Bose–Einstein statistics, and the structure is frozen at every temperature. Anharmonicity, the long free paths of sound waves, any electrons' heat and a film's interfaces are left out.", "known_error": "It usually reads low, and it failed its check on films. For about 55 bulk oxide glasses at room temperature, it gave a median 0.8 of the measured value, and 0.65 to 1.1 for eight in ten. About a quarter of those were measured as diffusivities, which we multiplied by our own heat capacities. For 19 oxide and nitride films the median was 0.8 too, but that range was 0.5 to 1.6, and it predicted the changes between one laboratory's films no better than assuming none. In–Zn and In–Ga–Zn oxides read 0.45 to 0.75, and no oxide of Hf or Zr could be checked. Other temperatures are nearly unchecked, and the cold values can be much lower still, as Si₃N₄'s was at 100 K.", "at_300_k_w_per_m_k": 0.851, "along_x_y_and_z_at_300_k_w_per_m_k": [0.848, 0.941, 0.763], "by_temperature_w_per_m_k": {"100 K": 0.458, "150 K": 0.614, "200 K": 0.719, "250 K": 0.794, "300 K": 0.851, "400 K": 0.929, "500 K": 0.979, "600 K": 1.01}}, "dielectric_response": {"method": "Perturbation theory in r²SCAN+rVV10 by our DFT code, on a shifted 2×2×2 mesh, with the ions' part from the harmonic modes at Γ. One soft mode can dominate that part in a cell.", "known_error": "These weren't themselves checked against measurements. In 356 oxide cells both constants were a median 2% above those of a method in VASP, whose static constant erred by about 25% against measured oxides. That one was 1.6 to 1.8 times too high for five of nine films with much La or Zr, and only 0.4 to 0.6 of the four highest measured constants, those of Nb₂O₅, SrTa₂O₆, LaLuO₃ and a bismuth borate.", "electronic_dielectric_constant": 2.28, "static_dielectric_constant": 5.92, "mean_born_charges_e": {"Na": 1.08, "O": -1.6, "Si": 3.05}}, "run_times": ["r²SCAN+rVV10 relaxation, perturbation theory with a field and Allen–Feldman sums in our DFT code (102 atoms): 438 s on 16 vCPUs (AMD EPYC)."]}